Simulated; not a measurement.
{"formula": "AlN", "space_group": "Fm-3m", "property": "self-trapping of a carrier as a small polaron", "of": {"carrier": "hole"}, "method": {"name": "r²SCAN supercell at one k-point, searched from several distortions in PBEsol, with the carrier's self-interaction avoided by taking its energy from an orbital of the distorted, neutral cell and its forces from a run with a twentieth of it", "program": "VASP 6.6.1, with our DFT code for the permittivities", "known_error": "In 34 cases in oxides and halides, of which only three were free holes, it agreed with measurement on whether a carrier traps itself."}, "notes": ["A starting distortion around a single atom was calculated for N, and for no other element.", "The remaining notes are on the crystal's structure and ground state.", "A real form can lie above another if it is made at high pressure or temperature. DFT can also misrank two forms, as r²SCAN puts rutile above anatase, and hcp Co above bcc.", "The gap in r²SCAN is typically 20 to 30% too narrow, by our tests."], "caution": "The crystal's structure or ground state is in some doubt; see the notes after the results.", "values": {"trapping_energy_eV": 0.0}, "structure": {"cell": {"a": 4.038}, "sites": [["Al", "4a", 0, 0, 0], ["N", "4b", 0.5, 0.5, 0.5]], "relaxed_in": "r²SCAN", "starting_structure": "a calculated one from the Materials Project"}, "ground_state": {"method": "r²SCAN", "program": "our DFT code", "energy_above_hull_meV_per_atom": 169, "magnetic_order": "none"}, "notes_on_the_results": {"notes": ["The supercell has 78 atoms, and its images lie 9.5 Å apart. In that cell, at one mean-value k-point, away from Γ, VASP relaxed one starting distortion with PBEsol, in which it never bound the hole, and then that one with r²SCAN. In r²SCAN, at that k-point, the undistorted cell's highest filled orbital is 92% on N and 8% on Al, counting only what lies within spheres about the atoms.", "No self-trapped hole was found. From the likeliest starting structure it spread too far to count as localised in both functionals, even when the forces that it exerts on the atoms were artificially increased. So the trapping energy is given as 0. A large polaron, wider than the cell, isn't ruled out.", "The remaining notes are on the crystal's structure and ground state.", "The crystal lies 169 meV per atom above another structure of this formula, a measured one (COD 9008860) in space group P6_3mc."]}, "run_times": {"this_property": ["Our DFT code, r²SCAN single point (2 atoms, 8×8×8 k-mesh): 4 s on 4 vCPUs (Intel Xeon).", "Our DFT code, r²SCAN DFPT Γ-point phonons, permittivity and Born charges with their ground state (2 atoms, 8×8×8 k-mesh, further k-points of its own for the field's response): 5 s on 4 vCPUs (AMD EPYC).", "pydefect, finite-size charge corrections, 2 runs: 2 s each on 4 vCPUs (AMD EPYC)."]}}